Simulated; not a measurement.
{"formula": "HfNb2Te4Se2", "space_group": "P3m1", "property": "Bader charges", "method": {"name": "r²SCAN+rVV10, with Bader's analysis of the density", "program": "our DFT code", "known_error": "In our tests on over 100 crystals, our DFT code's and VASP's mean charges of an element differed by 0.01 e in the median, and by about 0.3 e at most, in perchlorates, where our DFT code's match a calculation with all the electrons."}, "notes": ["A Bader charge is not an oxidation state: in a salt it's usually smaller, and in an alloy it also counts how the atoms share the space.", "Our own script averages the atoms' charges, and gives any maximum of the density on a bond between two like atoms of a non-metal or metalloid to those atoms.", "Electrons between the atoms, as in an electride, count as an atom's unless the density has a maximum there.", "The values leave out spin–orbit coupling.", "The remaining notes are on the crystal's structure and ground state.", "r²SCAN+rVV10 can give a metal moments that are too large, or that the real one lacks, and can choose the wrong order."], "caution": "The crystal's structure or ground state is in some doubt; see the notes after the results.", "values": {"mean_charges_e": {"Hf": 1.99, "Nb": 1.21, "Te": -0.6, "Se": -1.02}, "mean_basin_volumes_Å3": {"Hf": 13.8, "Nb": 15.9, "Te": 34.6, "Se": 32.8}}, "structure": {"cell": {"a": 3.682, "c": 21.294}, "sites": [["Hf", "1a", 0, 0, 0], ["Nb", "1a", 0, 0, 0.3485], ["Nb", "1b", "1/3", "2/3", 0.6799], ["Te", "1a", 0, 0, 0.5939], ["Te", "1a", 0, 0, 0.7661], ["Te", "1b", "1/3", "2/3", 0.2622], ["Te", "1b", "1/3", "2/3", 0.4345], ["Se", "1b", "1/3", "2/3", 0.0778], ["Se", "1b", "1/3", "2/3", 0.9219]], "relaxed_in": "r²SCAN+rVV10", "starting_structure": "a calculated one from the Alexandria database"}, "ground_state": {"method": "r²SCAN+rVV10", "program": "our DFT code", "energy_above_hull_meV_per_atom": 79, "magnetic_order": "ferromagnetic", "kind_of_order_is_decided_in_this_method": false}, "notes_on_the_results": {"notes": ["The remaining notes are on the crystal's structure and ground state.", "The magnetic order is undecided, since the lowest states are too close to rank with confidence."]}, "run_times": {"this_property": ["Our DFT code, r²SCAN+rVV10 single point with Bader charges (9 atoms, 450 k-points, spin-polarised): 54 s on 16 vCPUs (AMD EPYC)."]}}